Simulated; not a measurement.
{"what": "The least recoil energy that knocks SiCl off a surface, as in sputtering and in the ion step of plasma atomic layer etching", "surface": "bare Si(100), with buckled dimers (p(2×2)), then modified (added HCl: 1 in the cell, or 0.8 per nm²)", "kick": "It's given to the group SiCl, led by its Si, along the outward normal. All its atoms get the same velocity, whereas a real collision usually hits one. Of a recoil of the Si alone, only 44% would be the motion of the group as a whole, so its threshold could be quite different.", "series": "Other records change the material, its ending, the modifier, its coverage, the kicked atoms or the angle.", "method": "Born–Oppenheimer molecular dynamics in plane-wave PAW DFT, with r²SCAN in VASP, a cutoff of 400 eV and no dipole correction. It has a shifted 2×2 mesh, Gaussian smearing of 0.08 eV, whose free energy it follows, and the PAW files Cl, H and Si.", "search": "The kicked atoms are given one common velocity, and the rest start still, at 0 K. Velocity Verlet moves them on VASP's forces, with no thermostat and a time step that keeps each move under about 0.1 Å. As bonds stretch, the electrons are solved again from spin-polarised starts, and a lower state is taken. A trial near the threshold then goes back to about where that state became the lower. The energy that it still gains is added to the outward motion of the kicked atoms and their ligands. A trial ends once the leading atom has turned back, or has come clear, with whatever it carries, by 2.5 Å more than the covalent radii's sum and at least 4 Å, or by 0.8 Å less once it's over the whole slab and pulled by under 0.2 eV/Å. One that does neither in 1.6 ps or 700 steps, or that nears the slab's next image, counts as not leaving. One that is clear counts as leaving if it has energy to spare. That is its kinetic energy along the normal, less the binding that remains and the numerical drift of the total energy, of which a hot molecule, or one with atoms that weren't kicked, is charged only its rise's share. The binding comes from the slab and the fragment calculated apart, each neutral and as it stands. Kicks are tried until one that takes it off and one that doesn't lie within 6%. That assumes that a stronger kick never does less, which can fail where the atom runs into others or can take them with it. Where that seemed likely, a weaker kick was tried too.", "limits": "This is one site and one direction, and counts only the first flight. What leaves is taken to be neutral, and the electrons stay in their lowest state that was found. Their total spin is free to change, which a real flight may be too quick for, and would then cost more. There are no vibrations, which would spread the threshold, and no spin–orbit coupling, which would lower it for a heavy open-shell atom. It isn't the ion energy at which sputtering begins, since an ion passes on only part of its energy, and that has to be turned outwards.", "check_against_measurements": "Three thresholds in r²SCAN were checked against electron-beam damage. A threshold's largest part is the energy to free an atom, which was checked by 24 elements' cohesive energies, without zero-point or spin–orbit terms. In r²SCAN those are a mean of 0.36 eV (6%) off, and the differences between elements 0.51 eV (25%), of which 94% have the right sign. The three thresholds meet the marks that were set beforehand, but those differences miss theirs, of 20%, so a comparison between elemental solids is rough. Si's own cohesive energy is 4.67 eV, 0.2% over its sublimation enthalpy at 298 K (CODATA, 1989). Its bonds to other elements weren't checked.", "slab": "ClH₁₇Si₅₆, over 118 Å². The slab was cut from the bulk crystal, with 7 atomic layers and an H-capped back. The lowest 2 layers and their H are held. Of the surface before its modification: The p(2×2) buckling stands in for the real face's closely related c(4×2). The modified layer is the lowest, in r²SCAN+rVV10 in our DFT code, of those that learned potentials proposed after 4,089 trial structures. A plasma leaves a layer that is less ordered, and often thicker. Its lattice is r²SCAN+rVV10's, from our DFT code. Its free atoms were relaxed in r²SCAN in VASP, to a largest force of 0.04 eV/Å.", "threshold_in_r²SCAN": {"eV": 8.94, "between_eV": [8.705, 9.184], "found": "as the middle of those two kicks, to within 2.7%", "the_Si_leaves_just_above_it_as": "SiCl", "ratio_to_the_frozen_removal_energy": 1.41}, "the_kicked_atoms": {"about": "In r²SCAN, before the kick. Bonds are judged by distance, up to 1.25 times the covalent radii's sum, but none is counted between a compound's cations, and only one for an H on a non-metal. Bader's charges scatter by about 0.1 e between like atoms, and divide a bond between the host's own atoms unreliably.", "kicked_mass_Da": 63.5, "depth_of_the_Si_under_the_highest_atom_Å": 1.94, "bonds_to_the_rest_Å": {"Si–Si": [2.36, 2.36, 2.41]}, "bonds_within_the_group_Å": {"Si–Cl": [2.08]}, "Bader_charges_e": {"the_kicked_Si": 0.6, "the_whole_group": -0.16, "mean_of_the_atoms_that_hold_it": {"Si": 0.28}}, "the_slab's_gap_on_these_k_points_eV": 0.63}, "frozen_removal_energy": {"about": "The energy to take the kicked atoms far away with every atom frozen, theirs and the slab's, as single points on the r²SCAN structure. The slab and the free atoms are each neutral, and each the lowest that a few starting spins led to. The other methods start from r²SCAN's electronic states, and only rVV10 has long-range dispersion. Nothing relaxes, so it's more than a desorption energy.", "eV": {"r²SCAN": 6.35, "r²SCAN+rVV10": 6.56, "PBEsol": 6.3, "RPBE": 5.56, "HSE06": 6.42}, "the_methods": "agree that it costs energy", "spread_eV": 1.01, "spread_%_of_r²SCAN's": 15.9, "moments_in_r²SCAN_μB": {"free SiCl": 1, "the slab that is left": 1.0}}, "trials_in_r²SCAN": [{"kick_eV": 8.705, "outcome": "the Si turned back", "after_fs": 207, "steps_calculated": 115, "highest_rise_of_the_group's_centre_Å": 3.3, "gained_by_changes_of_spin_state_eV": 0.03, "drift_of_the_total_energy_%_of_the_kick": 1.0}, {"kick_eV": 9.184, "outcome": "SiCl leaves", "after_fs": 241, "steps_calculated": 126, "highest_rise_of_the_group's_centre_Å": 4.54, "kinetic_energy_along_the_normal_eV": 0.13, "binding_that_remains_eV": 0.07, "spare_eV": 0.03, "gained_by_changes_of_spin_state_eV": 0.02, "drift_of_the_total_energy_%_of_the_kick": 1.0}], "the_slowest_flight_that_left": {"about": "In r²SCAN, after the kick of 9.184 eV. The rise, the kinetic energy and the pull are along the normal, for the centre of mass of the kicked atoms with any ligands that hung on them, less any that have broken away. Their moment is that within the PAW spheres, which hold only part of it.", "columns": ["fs", "rise_Å", "kinetic_energy_eV", "the_cell's_potential_energy_eV", "pull_back_eV_per_Å", "moment_μB"], "rows": [[9.86, 0.51, 8.24, 0.9, 3.37, 0.0], [20.52, 1.01, 6.19, 2.6, 4.5, 0.0], [34.27, 1.54, 3.89, 4.5, 3.75, 0.0], [49.62, 2.03, 2.72, 5.62, 2.24, 0.18], [69.42, 2.54, 1.72, 6.48, 1.81, 0.01], [93.62, 3.02, 0.96, 6.86, 1.2, 0.15], [126.62, 3.51, 0.57, 6.91, 0.63, 0.2], [170.62, 4.0, 0.29, 7.16, 0.44, 0.26], [234.42, 4.5, 0.14, 7.58, 0.26, 0.29]], "hardest_pull_eV_per_Å": 4.51, "at_a_rise_of_Å": 1.09, "as_SiCl_comes_clear": {"angle_from_the_normal_deg": 64, "kinetic_energy_of_its_sideways_motion_eV": 0.56, "kinetic_energy_of_its_rotation_and_vibration_eV": 0.29, "kinetic_energy_of_the_slab_eV": 0.95, "largest_move_of_an_atom_of_the_slab_Å": 1.8}}, "tests_of_the_method": {"The frozen removal energy in r²SCAN on a Γ-centred 3×3 mesh": {"eV": 6.34, "difference_eV": 0.0, "difference_%": 0.0}}, "structure": {"about": "In Å, with atoms counted from 0.", "cell": [[10.872, 0.0, 0.0], [0.0, 10.872, 0.0], [0.0, 0.0, 24.8]], "symbols": ["Si", "Si", "Si", "Si", "Si", "Si", "Si", "Si", "Si", "Si", "Si", "Si", "Si", "Si", "Si", "Si", "H", "H", "H", "H", "H", "H", "H", "H", "H", "H", "H", "H", "H", "H", "H", "H", "Si", "Si", "Si", "Si", "Si", "Si", "Si", "Si", "Si", "Si", "Si", "Si", "Si", "Si", "Si", "Si", "Si", "Si", "Si", "Si", "Si", "Si", "Si", "Si", "Si", "Si", "Si", "Si", "Si", "Si", "Si", "Si", "Si", "Si", "Si", "Si", "Si", "Si", "Si", "Si", "Cl", "H"], "positions": [[5.436, 5.436, 2.928], [8.154, 8.154, 2.928], [5.436, 0.0, 2.928], [8.154, 2.718, 2.928], [0.0, 5.436, 2.928], [2.718, 8.154, 2.928], [0.0, 0.0, 2.928], [2.718, 2.718, 2.928], [9.513, 6.795, 4.287], [1.359, 9.513, 4.287], [9.513, 1.359, 4.287], [1.359, 4.077, 4.287], [4.077, 6.795, 4.287], [6.795, 9.513, 4.287], [4.077, 1.359, 4.287], [6.795, 4.077, 4.287], [4.622, 4.638, 2.007], [6.25, 6.233, 2.007], [7.356, 7.339, 2.007], [8.951, 8.968, 2.007], [4.644, 10.056, 2.0], [6.227, 0.815, 2.0], [7.338, 1.927, 2.0], [8.969, 3.509, 2.0], [0.791, 6.251, 2.0], [10.08, 4.62, 2.0], [3.533, 8.945, 2.0], [1.903, 7.362, 2.0], [0.814, 0.798, 2.007], [10.057, 10.074, 2.007], [1.92, 1.904, 2.007], [3.515, 3.532, 2.007], [8.162, 5.428, 5.647], [0.042, 8.116, 5.646], [8.143, 0.01, 5.646], [10.828, 2.762, 5.638], [2.708, 5.446, 5.646], [5.39, 8.199, 5.642], [2.736, 10.853, 5.642], [5.474, 2.676, 5.646], [1.384, 6.782, 7.094], [4.062, 9.527, 7.107], [1.343, 1.376, 6.885], [4.091, 4.056, 6.916], [6.77, 6.82, 6.905], [9.535, 9.5, 6.915], [6.808, 1.334, 7.094], [9.494, 4.095, 7.095], [-0.004, 5.447, 8.493], [2.718, 8.15, 8.516], [0.034, -0.009, 8.22], [2.728, 2.685, 8.221], [5.437, 5.437, 8.239], [8.153, 8.154, 8.236], [5.44, 10.871, 8.516], [8.142, 2.72, 8.493], [4.234, 6.801, 9.778], [6.788, 9.354, 9.777], [4.041, 1.481, 9.75], [6.648, 4.073, 9.768], [9.514, 6.942, 9.765], [1.235, 9.548, 9.75], [9.614, 1.309, 9.719], [1.407, 3.975, 9.719], [3.476, 4.722, 10.498], [5.886, 7.703, 11.233], [2.256, 0.461, 10.908], [5.002, 3.12, 11.195], [7.456, 6.131, 10.503], [10.468, 8.584, 11.196], [8.867, 10.111, 10.498], [0.553, 2.164, 10.964], [2.785, -0.068, 12.846], [0.175, 2.543, 12.355]], "held_atoms": [0, 1, 2, 3, 4, 5, 6, 7, 8, 9, 10, 11, 12, 13, 14, 15, 16, 17, 18, 19, 20, 21, 22, 23, 24, 25, 26, 27, 28, 29, 30, 31], "kicked_atoms": [66, 72], "direction_of_the_kick": [0, 0, 1], "moves_of_over_0.2_Å_by_the_end_of_the_trial_at_9.184_eV": {"Si 37": [0.18, -0.18, -0.08], "Si 41": [0.19, -0.18, -0.17], "Si 49": [0.19, -0.06, -0.11], "Si 54": [0.07, -0.19, -0.11], "Si 58": [-0.39, -0.55, -0.37], "Si 61": [0.55, 0.39, -0.37], "Si 64": [-0.25, 0.04, 0.42], "Si 66": [-0.58, 0.57, 4.48], "Si 67": [-0.49, -0.17, -0.9], "Si 69": [0.16, 0.48, -0.9], "Si 70": [-0.04, 0.25, 0.42], "Si 71": [-0.51, 0.51, 0.32], "Cl 72": [-1.98, 1.98, 4.6], "H 73": [-1.17, 1.17, -0.7]}}, "run_times": ["r²SCAN relaxation in VASP (74 atoms): 207 s on 32 vCPUs (Intel Xeon).", "single point in VASP (r²SCAN), 6 runs (72 to 74 atoms): 56 to 428 s each on 32 vCPUs (AMD EPYC, Intel Xeon).", "single points of a free atom or molecule in VASP, in several spin states (r²SCAN), 3 runs (2 atoms): 42 to 56 s each on 16 vCPUs (AMD EPYC).", "a leg of a r²SCAN trajectory in VASP, 10 runs (74 atoms): 2,337 to 5,082 s each on 32 vCPUs (AMD EPYC, Intel Xeon).", "single points in VASP (r²SCAN, r²SCAN+rVV10, PBEsol, RPBE), 2 runs (72 to 74 atoms): 135 to 574 s each on 32 vCPUs (AMD EPYC).", "single points of a free atom or molecule in VASP, in several spin states (r²SCAN, r²SCAN+rVV10, PBEsol, RPBE) (2 atoms): 71 s on 16 vCPUs (AMD EPYC).", "r²SCAN single point in VASP, with Bader's charges by critic2 (74 atoms): 86 s on 32 vCPUs (AMD EPYC).", "single points in VASP (r²SCAN, HSE06), 2 runs (72 to 74 atoms): 596 to 1,452 s each on 32 vCPUs (AMD EPYC).", "single points of a free atom or molecule in VASP, in several spin states (r²SCAN, HSE06) (2 atoms): 62 s on 16 vCPUs (AMD EPYC)."]}